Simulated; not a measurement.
{"formula": "CsYCdSe3", "space_group": "Cmcm", "property": "point defect", "of": {"defect": "Y on Cd's site"}, "method": {"name": "HSE06 supercell at one k-point, with the atoms held where r²SCAN+rVV10 left them after a search in PBEsol, and corrected for its size", "program": "VASP 6.6.1, with our DFT code for the band gap and the permittivities, and pydefect 0.10.1 for the correction"}, "notes": ["Charges from +1 to −1 were calculated, in a supercell of 48 atoms whose images lie 10.2 Å apart. There, at one mean-value k-point, away from Γ, VASP relaxed ten defect structures with PBEsol, and then, with r²SCAN+rVV10, the best at each charge that the defect held. A relaxation stops, often at its first step in the second functional, once it is predicted to gain under 4 meV more in the first or 8 meV in the second, and that gain is counted. One that runs out of steps may have up to 50 meV left. The size correction (after Kumagai and Oba) uses a static permittivity of 7.0 to 13.3 by axis.", "Only the nearest neighbours are listed, so longer bonds may be left out.", "The remaining notes are on the crystal's structure and ground state.", "The gap in r²SCAN+rVV10 is typically 20 to 30% too narrow, by our tests."], "caution": "Some of these results are doubtful; see the notes after them.", "structure": {"cell": {"a": 4.247, "b": 15.82, "c": 11.094}, "sites": [["Cs", "4c", 0, 0.2571, 0.25], ["Y", "4a", 0, 0, 0], ["Cd", "4c", 0, 0.5431, 0.25], ["Se", "4c", 0, 0.9407, 0.25], ["Se", "8f", 0, 0.379, 0.5444]], "relaxed_in": "r²SCAN+rVV10", "starting_structure": "a measured one from the Crystallography Open Database"}, "values": {"host_band_gap_eV": 3.14, "stable_charges": [1, 0], "further_charges_may_be_stable": true, "transition_levels": [{"charges": "+1/0", "above_valence_band_eV": 2.66, "below_conduction_band_eV": 0.48}]}, "ground_state": {"method": "r²SCAN+rVV10", "program": "our DFT code", "energy_above_hull_meV_per_atom": 0, "magnetic_order": "none"}, "notes_on_the_results": {"notes": ["VASP then ran HSE06 on four of the defect's structures and on the perfect cell, with the atoms held. Those are the states that were stable in r²SCAN or might become so, and the hybrid hasn't tested any other charge. The valence-band top is the perfect cell's highest level, moved by r²SCAN's step from its k-point to the true top, and the gap of 3.1 eV is HSE06's by our DFT code.", "As the Fermi level rises through the gap, the defect's charge goes from +1 to 0. (+1/0) lies 2.66 eV above the valence-band top and 0.48 eV below the conduction-band bottom. No negative state was found to be stable in the gap (but no starting structure put a second electron into the first one's distortion).", "Counting from the valence-band top, the study from r²SCAN+rVV10's energies, in the same gap, has (+1/0) at 2.40 eV. That study's energy at a charge of 0 isn't plain r²SCAN's, whose self-interaction tends to spread a carrier. The trapped electron's energy is taken from its orbital, as calculated in the same structure without that carrier. Not all of that study's levels are settled.", "At a charge of +1, it has 4 Se at 2.67 Å, where Cd had 4 Se at 2.59 to 2.67 Å. At a charge of 0, with one unpaired electron and 44% of the atoms' spin on one Y, it has 4 Se at 2.72 Å, where Cd had 4 Se at 2.59 to 2.67 Å, and lies 0.3 Å off the site.", "With self-interaction taken out, the study in r²SCAN traps an electron 0.74 eV from the conduction-band bottom, at a charge of 0. Methods can differ by half an eV or more on such a carrier, even on one structure.", "HSE06 often makes so wide a gap too narrow, by a few tenths of an eV or, in the widest, by over 2 eV, so levels may lie further from one edge or both than is given, and one just inside the true gap may be missed."], "on_the_method": {"known_error": "This sort of defect wasn't checked systematically, but donors' levels deeper than 0.1 eV were 0.3 eV from measured ones on average, and anion vacancies' 0.5 eV."}}, "run_times": {"this_property": ["Our DFT code, r²SCAN single point, 2 runs (12 atoms): 15 s (24 k-points) and 19 s (120 k-points) on 4 vCPUs (AMD EPYC).", "Our DFT code, r²SCAN single point with band energies (12 atoms, 24 k-points, bands at 49 k-points): 9 s on 16 vCPUs (Intel Xeon).", "Our DFT code, r²SCAN single point with band energies (12 atoms, 24 k-points, bands at 8 k-points): 12 s on 4 vCPUs (AMD EPYC).", "Our DFT code, HSE06 single point with band energies (12 atoms, 24 k-points, bands at 1 k-point): 77 s on 16 vCPUs (AMD EPYC).", "Our DFT code, r²SCAN single point with band energies (12 atoms, 81 k-points, bands at 4 k-points): 21 s on 4 vCPUs (Intel Xeon).", "Our DFT code, r²SCAN DFPT Γ-point phonons, permittivity and Born charges with their ground state (12 atoms, 40 k-points, further k-points of its own for the field's response): 59 s on 16 vCPUs (AMD EPYC).", "pydefect, finite-size charge corrections, 17 runs: 1 to 3 s each on 4 vCPUs, summing to 30 s.", "Its runs, timed or not, include those on the perfect crystal, and the semilocal search for the defect's structures."]}}